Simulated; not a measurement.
{"formula": "NbMo2Fe9", "space_group": "R-3m", "property": "relaxed structure and formation energy", "method": {"name": "r²SCAN", "program": "dft", "known_error": "On magnetic metals in our tests, it missed measured formation enthalpies by 0.08 eV per atom and volumes by 2% on average. Its competing phases and elements may have used any of our builds. Put on one zero, their energies agreed within 0.13 meV per atom in nine of ten, but about one magnetic run in fifty ended in another state."}, "notes": ["A learned potential took the relaxation's first steps, and DFT finished it. No distortion of lower symmetry was looked for, except any that an order of spins or orbitals brings, so the crystal may be unstable against one.", "The hull is built from a list of measured and predicted phases of these elements, in the same method. Most of those were relaxed by a learned potential and then loosely by DFT, which in a few left the potential's cell as it was.", "In our tests the cohesive energies of 22 transition metals missed by 0.4 eV per atom on average, and a compound carries its elements' errors in proportion.", "The states at the Fermi level are averaged over about 0.1 eV.", "A label such as Fe1 counts that element's sites, in the structure's order.", "The formation energy is relative to bcc Nb, bcc Mo and ferromagnetic bcc Fe.", "Our list of phases has no other structure of this formula, so none was compared.", "r²SCAN puts the magnetic metals Cr, Fe and Co too low in energy beside many of their compounds, so one that has been made can seem unstable, most of all where that element is among its competing phases. In our tests, the formation energies of CoSb, Co₂P, Zr₂Co, HfCo₂, FeGe, FeSi and Cr₃Si lay about 0.1 to 0.2 eV per atom above measured ones, but those of Pt's alloys with Cr or Fe (CrPt₃, FePt, FePt₃ and Fe₃Pt) lay about as far below.", "r²SCAN can give a metal moments that are too large, or that the real one lacks, and can choose the wrong order."], "structure": {"cell": {"a": 4.795, "c": 23.602}, "sites": [["Nb", "3a", 0, 0, 0], ["Mo", "6c", 0, 0, 0.1472], ["Fe", "3b", 0, 0, 0.5], ["Fe", "6c", 0, 0, 0.3328], ["Fe", "18h", 0.1655, 0.8345, 0.2483]], "relaxed_in": "r²SCAN", "before_relaxation": {"source": "a calculated one from the Alexandria database", "space_group": "R-3m", "cell": {"a": 4.707, "c": 22.911}, "sites": [["Nb", "3a", 0, 0, 0], ["Mo", "6c", 0, 0, 0.1392], ["Fe", "3b", 0, 0, 0.5], ["Fe", "6c", 0, 0, 0.3351], ["Fe", "18h", 0.1628, 0.8372, 0.2482]]}}, "values": {"formation_energy_eV_per_atom": 0.172, "energy_above_hull_meV_per_atom": 200, "cohesive_energy_eV_per_atom": 4.8, "band_gap_eV": 0.0, "states_at_fermi_level_per_eV_per_atom": 0.81, "unenhanced_sommerfeld_coefficient_mJ_per_K2_per_mol_of_atoms": 1.9, "density_g_per_cm3": 8.35, "volume_Å3_per_atom": 13.05, "magnetic_order": "ferrimagnetic", "kind_of_order_is_decided_in_this_method": true, "net_moment_μB_per_formula_unit": 21.32, "dimensions_of_bonding": 3, "is_polar": false, "nearest_neighbours_Å": {"Fe–Fe": 2.38, "Mo–Fe": 2.75, "Nb–Fe": 2.77}, "neighbours": {"Nb": "18 Fe (6 at 2.77 and 12 at 3.13 Å) and 2 Mo at 3.47 Å", "Mo": "12 Fe (3 at 2.75 and 9 at 2.81 Å), 3 Mo at 2.92 Å and 1 Nb at 3.47 Å", "Fe1": "6 Fe at 2.38 Å and 6 Mo at 2.81 Å [icosahedron]", "Fe2": "9 Fe (3 at 2.42, 3 at 2.45 and 3 at 2.77 Å) and 3 Nb at 2.77 Å", "Fe3": "7 Fe at 2.38 to 2.45 Å, 3 Mo (1 at 2.75 and 2 at 2.81 Å) and 2 Nb at 3.13 Å [icosahedron]"}, "lowest_mixture_of_other_formulas": [{"formula": "Fe", "share_of_atoms": 0.75}, {"formula": "NbMo2", "space_group": "I4/mmm", "share_of_atoms": 0.25, "formation_energy_eV_per_atom": -0.114, "structure_is_from": "OQMD"}], "energy_above_that_mixture_meV_per_atom": 200}, "run_times": {"relaxation_and_ground_state": ["The learned potential PET-OMat, first guess at the structure, which DFT may not use (12 atoms): 15 s on 4 vCPUs (AMD EPYC).", "r²SCAN single point, 2 runs (12 atoms, spin-polarised): 31 s (64 k-points) and 54 s (256 k-points, light settings) on 4 vCPUs (Intel Xeon).", "r²SCAN relaxation, 3 runs (spin-polarised): from 18 s (12 atoms, 256 k-points, 10 steps) to 33 s (24 atoms, 128 k-points, 8 steps) on 16 vCPUs, summing to 70 s.", "r²SCAN single point, 8 runs (12 atoms, 256 k-points, light settings): from 12 s to 84 s (spin-polarised) on 4 vCPUs, summing to 5.7 min.", "r²SCAN single point, 10 runs (spin-polarised): from 10 s to 30 s (both of those: 24 atoms, 128 k-points, light settings) on 16 vCPUs, summing to 3.0 min.", "r²SCAN single point with band energies (12 atoms, 784 k-points, bands at 154 k-points, spin-polarised): 32 s on 16 vCPUs (AMD EPYC).", "Together these used 1.8 vCPU-hours."]}}